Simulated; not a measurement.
{"formula": "Y2PdPt3Ge4", "space_group": "P-4m2", "property": "electric field gradients and quadrupole couplings", "method": {"name": "r²SCAN", "program": "dft", "known_error": "In our tests on 74 crystals, 83 quadrupole couplings of various elements lay typically 10% from the measured ones, and within 25% four times in five, though small ones can be far off."}, "notes": ["Spin–orbit coupling is left out, which can move the gradients at and beside Pt. In our tests it moved some heavy elements' by next to nothing, and Bi's in Bi₂Se₃ by over half."], "caution": "Some of these results are doubtful; see the notes after them.", "structure": {"cell": {"a": 4.28, "c": 10.043}, "sites": [["Y", "2g", 0, 0.5, 0.2498], ["Pd", "1a", 0, 0, 0], ["Pt", "1b", 0.5, 0.5, 0], ["Pt", "2g", 0, 0.5, 0.6265], ["Ge", "1c", 0.5, 0.5, 0.5], ["Ge", "1d", 0, 0, 0.5], ["Ge", "2g", 0, 0.5, 0.8683]], "relaxed_in": "r²SCAN", "starting_structure": "a calculated one from the Alexandria database"}, "values": {"sites": null}, "ground_state": {"method": "r²SCAN", "program": "dft", "energy_above_hull_meV_per_atom": 4, "magnetic_order": "none"}, "notes_on_the_results": {"notes": ["The gradients are for atoms at rest. Vzz is the tensor's principal value of largest size, in 10²¹ V/m², and η its asymmetry. A site's number counts its element's sites in the structure's order. None is given as a value, since a gradient at Pt didn't settle.", "At Pt1, Vzz = −3.48 along c and η = 0. A coarser mesh of k-points changes it by 7%.", "The gradient at Pt2 didn't settle, since its Vzz of about +0.36 changes by 0.16 on a coarser mesh of k-points.", "By Löwdin's projections, Pt1's d orbitals hold 9.01 electrons, and dxy + dx²−y² − (dxz + dyz)/2 − dz² is −0.03, with z along the axis of Vzz. These counts move charge from anions to cations, so they compare only between sites with like neighbours, and to about 0.03 electron. A positive imbalance makes Vzz more positive, but uneven p orbitals, which aren't counted, often outweigh it.", "Vzz at other sites: Y +2.15, Pd +2.84, Ge1 −5.69, Ge2 −5.60, Ge3 +1.48.", "At another element's site that isn't called unsure, a coarser mesh of k-points may change the gradient by up to a quarter, or by 0.04 × 10²¹ V/m² where it is small."]}, "run_times": {"this_property": ["r²SCAN single point with electric field gradients (10 atoms, 2,250 k-points, 800 eV cutoff): 78 s on 16 vCPUs (AMD EPYC).", "r²SCAN single point with electric field gradients (10 atoms, 1,024 k-points, 800 eV cutoff): 2.4 min on 4 vCPUs (AMD EPYC).", "r²SCAN single point (10 atoms, 486 k-points): 46 s on 4 vCPUs (AMD EPYC).", "Together these used 33 vCPU-minutes."]}}